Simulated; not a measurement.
{"formula": "CoZn", "space_group": "Pmma", "property": "electric field gradients and quadrupole couplings", "method": {"name": "r²SCAN", "program": "dft", "known_error": "In our tests on 74 crystals, none a known magnet or with a U, 83 quadrupole couplings lay typically 10% from the measured ones, but small ones can be far off, and in four salts with nearly degenerate d orbitals Fe's Mössbauer splittings were mostly 1.6 to 3 times too large."}, "notes": ["The gradients are for atoms at rest. Vzz is the tensor's principal value of largest size. A coupling is the size of eQVzz/h, for the isotope's tabulated quadrupole moment Q (Stone, IAEA, INDC(NDS)-0833, 2021).", "The gradients are those of the magnetic state, whose order, uneven filling of the orbitals or slight distortion can give a site a gradient or an asymmetry that the structure's symmetry forbids. Where it makes a site's atoms differ, the largest is given. An NQR line leaves out the hyperfine field of that order, which would split it.", "The remaining notes are on the crystal's structure and ground state.", "r²SCAN puts the magnetic metals Cr, Fe and Co too low in energy beside many of their compounds, so one that has been made can seem unstable, most of all where that element is among its competing phases.", "r²SCAN can give a metal moments that are too large, or that the real one lacks, and can choose the wrong order."], "caution": "Some of these results are doubtful; see the notes after them.", "values": {"sites": {"Co": {"Vzz_1e21_V_per_m2": -3.97, "asymmetry": 0.91, "Vzz_axis": "along c", "isotope": "59Co", "quadrupole_coupling_size_MHz": 40.3, "highest_NQR_line_MHz": 7.87}, "Zn": {"Vzz_1e21_V_per_m2": -2.13, "asymmetry": 0.9, "isotope": "67Zn", "quadrupole_coupling_size_MHz": 6.29, "highest_NQR_line_MHz": 1.69}}}, "structure": {"cell": {"a": 4.205, "b": 2.514, "c": 4.544}, "sites": [["Co", "2e", 0.25, 0, 0.1442], ["Zn", "2f", 0.25, 0.5, 0.6568]], "relaxed_in": "r²SCAN", "starting_structure": "a calculated one from the Open Quantum Materials Database"}, "ground_state": {"method": "r²SCAN", "program": "dft", "energy_above_hull_meV_per_atom": 89, "magnetic_order": "antiferromagnetic"}, "notes_on_the_results": {"notes": ["By Löwdin's projections, Co's d orbitals hold 7.91 electrons, and dxy + dx²−y² − (dxz + dyz)/2 − dz² is −0.21, with z along the axis of Vzz. These counts move charge from anions to cations, so they compare only between sites with like neighbours, and to about 0.03 electron. A positive imbalance makes Vzz more positive, but uneven p orbitals, which aren't counted, often outweigh it.", "At Zn, a coarser mesh of k-points may change the gradient by up to a quarter, or by 0.04 × 10²¹ V/m² where it is small.", "Where the asymmetry is near 1, Vzz's sign and axis say little.", "The remaining notes are on the crystal's structure and ground state.", "Another structure of this formula, one from Alexandria in space group P4/nmm, lies 28 meV per atom below the crystal."]}, "run_times": {"this_property": ["r²SCAN single point with electric field gradients, 2 runs (8 atoms, spin-polarised): 35 s (1,870 k-points) and 63 s (4,032 k-points) on 16 vCPUs (Intel Xeon).", "r²SCAN single point (8 atoms, 936 k-points, spin-polarised): 39 s on 16 vCPUs (Intel Xeon).", "Together these used 37 vCPU-minutes."]}}